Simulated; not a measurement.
{"material": "amorphous SiO₂/largely crystalline HfO₂ with an oxide layer of 75% Ca and 25% Ra", "family": "dipole layers between amorphous silica and largely crystalline hafnia", "design": {"dopant": "Ca", "codopant": "Ra", "share": 25}, "added_cations_1e14_per_cm2": {"Ca": 5.44, "Ra": 1.81}, "method": "Learned potentials made this structure. NEP89 quenched the two films, and PET-MAD relaxed them, and then, with every mass set to 25 u, melted the middle of the stack at 5000 K, held it at 3200 K for 4.5 ps, cooled it to 1400 K in 9 ps and then to 100 K, and relaxed it. r²SCAN at 500 eV (PAW, Γ point, dipole correction) then relaxed it for up to 12 steps, towards 0.12 eV/Å. Atoms tagged 0 stayed where the potentials put them, and those tagged 2 moved as one body. The undoped stacks' and crystalline oxides' values were calculated beforehand in the DFT code, with the same PAW files. A threshold shift is the vacuum step of a blank, which is the same stack with a layer of HfO₂, less this stack's.", "check_against_measurements": "This method missed its check: for six elements, differences between mean shifts were 0.32 V off, where 0.25 was allowed and predicting no change gives 0.44. That supports a large change's direction, and not its size. The other quantities are unchecked. No measured shift was compared for Ca. No measured shift was compared for Ra.", "limits": "There is no silicon channel, gate metal or fixed charge, and the layer was put at the interface by hand. The potentials have no explicit long-range electrostatics. PET-MAD's energies favour large dipoles more than r²SCAN's do, so it probably exaggerates differences between layers. The slab's free faces can set its gap. The melt's height is fixed by an assumed volume for each oxide, which the added thickness mostly repeats.", "note": "This is one small glass. Its step scatters from glass to glass by 0.6 to 1.2 V, depending on the layer, so only the mean of many is a prediction. A state's shares are as the DFT code divides it among the atoms, and another division would give other shares.", "zero_of_the_shifts": "The blank only adds HfO₂ to HfO₂, which should shift nothing, yet its vacuum step lies 0.26 ± 0.05 V from that of the stack with no layer, for an unknown cause. So the zero of these shifts is unsure by about that much, and those from the blank were mostly more negative than the measured ones.", "threshold_shift_of_all_cells_V": {"mean": -1.107, "standard_error": 0.083, "cells": 127, "mean_from_the_stack_with_no_layer": -0.846}, "r2SCAN": {"vacuum_step_hafnia_less_silica_eV": -0.725, "slab_gap_eV": 4.02, "highest_filled_state_shares": {"Si": 0.0, "O": 0.93, "Hf": 0.04, "Ca": 0.0, "Ra": 0.02}, "lowest_empty_state_shares": {"Si": 0.0, "O": 0.39, "Hf": 0.61, "Ca": 0.0, "Ra": 0.0}, "threshold_shift_V": -0.523, "largest_force_left_eV_per_angstrom": 0.096, "dopants": {"Ca": {"effective_coordination_number": 4.62, "oxygen_bond_angstrom": 2.322, "share_of_its_oxygens_on_Si": 0.71, "share_of_its_oxygens_on_Hf": 0.38}, "Ra": {"effective_coordination_number": 5.99, "oxygen_bond_angstrom": 2.8, "share_of_its_oxygens_on_Si": 0.58, "share_of_its_oxygens_on_Hf": 0.58}}, "Si_O_Si_bridges": 40, "oxygens_on_one_Si": 16, "O_O_bonds": 0}, "structure_from_the_learned_potentials": {"cell_angstrom": [10.5, 10.5, 29.0], "elements": "Si O O O O O O Si O Si O O Si O Si Si O O O O O O O Si O Si Si Si O Si O O Si O Si O O O Si Si O O O O O O Si Si O O O O O O Si Si O O O O O Si Si O O O O Si O Si O Si Hf O O Hf O O Hf Hf Hf O O Hf O O Hf O O O O O O Hf Hf O O Hf O O O O O O O O Hf O O Hf O O Hf Hf O O Hf O O O O O O Hf O Hf O O O Hf O O O Hf Hf Hf Hf O O O O O Hf Hf Ca Ca O O Ra Ca Ra Ca O O O O O Ca Ca O", "tags": "1110101010101110100110010101011000111110100101100001110011010011010000012111122211122211212122121112111211122212212212112221211112122121212122221111111111111111", "positions_angstrom": [[9.634, 2.123, 15.521], [0.956, 4.561, 14.591], [9.249, 5.46, 10.477], [4.388, 4.452, 6.111], [1.374, 8.675, 9.632], [7.135, 4.186, 6.044], [2.838, 10.114, 11.228], [8.097, 5.47, 6.42], [4.775, 1.411, 11.847], [2.338, 1.19, 5.855], [6.352, 1.491, 9.814], [5.652, 2.505, 7.488], [5.663, 6.301, 9.102], [7.113, 6.72, 9.77], [0.715, 2.078, 11.056], [0.326, 8.301, 8.48], [9.286, 8.365, 14.049], [5.387, 7.601, 8.089], [7.51, 8.94, 7.022], [0.659, 1.817, 15.161], [9.476, 6.409, 15.676], [2.685, 3.723, 7.823], [7.8, 0.941, 7.613], [3.358, 1.161, 11.129], [9.202, 10.196, 5.467], [6.148, 2.162, 11.279], [0.176, 9.542, 5.798], [3.678, 6.514, 14.588], [9.549, 5.746, 5.719], [1.253, 5.672, 13.437], [1.05, 2.778, 9.543], [5.148, 8.707, 5.827], [6.307, 1.23, 8.26], [0.181, 9.492, 7.412], [1.292, 9.666, 10.93], [9.099, 0.871, 16.413], [9.405, 7.782, 9.136], [9.416, 0.226, 13.074], [8.624, 6.328, 9.31], [5.132, 10.328, 6.083], [10.23, 3.102, 11.681], [1.743, 5.409, 5.883], [5.978, 4.854, 8.325], [3.701, 7.184, 16.096], [0.517, 6.892, 7.69], [8.219, 8.75, 11.655], [8.035, 1.054, 13.398], [0.481, 6.482, 6.116], [0.49, 7.967, 5.33], [2.345, 2.781, 5.398], [3.814, 0.568, 5.538], [6.886, 0.195, 14.02], [0.452, 0.531, 10.607], [2.181, 2.048, 11.86], [2.765, 4.144, 6.253], [6.256, 7.944, 6.758], [6.046, 3.739, 11.461], [9.789, 9.21, 17.917], [8.501, 5.274, 7.995], [7.531, 1.784, 12.03], [6.557, 0.323, 5.42], [7.849, 10.387, 6.351], [9.079, 6.73, 14.11], [0.484, 8.93, 12.118], [1.267, 0.123, 5.226], [3.393, 1.718, 9.581], [5.297, 0.058, 7.709], [2.272, 2.344, 8.569], [1.971, 1.234, 7.439], [5.749, 4.013, 6.934], [7.004, 6.656, 6.14], [9.389, 9.163, 12.593], [10.023, 2.087, 23.339], [4.486, 8.708, 18.398], [7.261, 3.834, 20.041], [0.565, 5.893, 19.682], [9.93, 0.215, 19.909], [3.626, 3.836, 23.766], [2.183, 7.335, 22.244], [4.774, 5.584, 23.332], [3.161, 3.671, 18.53], [7.145, 9.368, 17.966], [3.43, 0.171, 16.275], [10.022, 5.586, 23.347], [6.023, 5.585, 21.747], [6.065, 0.334, 23.713], [0.654, 1.867, 19.731], [1.672, 3.885, 19.988], [8.874, 7.338, 23.774], [4.393, 2.193, 18.009], [8.877, 0.343, 23.774], [1.957, 0.236, 20.121], [8.875, 3.835, 23.769], [4.772, 9.082, 23.337], [0.546, 9.064, 19.563], [0.773, 9.08, 21.762], [9.497, 2.359, 18.822], [8.184, 3.722, 18.111], [9.747, 5.073, 18.371], [0.816, 3.838, 23.712], [6.764, 7.307, 19.981], [9.406, 3.546, 16.352], [1.171, 6.526, 17.734], [3.301, 9.083, 21.95], [9.845, 7.392, 19.9], [7.709, 6.2, 13.483], [3.058, 7.357, 17.986], [8.553, 2.088, 21.95], [0.817, 0.337, 23.712], [7.439, 7.337, 22.24], [2.01, 5.176, 12.116], [3.625, 7.335, 23.764], [10.024, 9.086, 23.349], [5.854, 5.436, 19.61], [8.552, 9.089, 21.963], [3.297, 5.585, 21.949], [8.573, 0.364, 18.329], [0.78, 2.086, 21.756], [4.71, 0.351, 19.726], [7.236, 0.385, 20.094], [0.771, 5.59, 21.76], [3.304, 2.084, 21.955], [6.066, 3.842, 23.712], [5.806, 2.049, 19.587], [3.626, 0.333, 23.768], [5.999, 9.22, 19.615], [1.904, 1.899, 18.193], [4.692, 3.736, 19.985], [4.032, 5.702, 18.638], [7.44, 0.338, 22.246], [2.026, 7.334, 20.045], [8.551, 5.588, 21.959], [6.065, 7.331, 23.708], [0.349, 5.074, 16.481], [7.436, 3.838, 22.24], [3.26, 0.33, 18.222], [4.772, 2.085, 23.345], [10.233, 6.147, 13.078], [6.026, 2.091, 21.762], [4.73, 7.235, 13.588], [0.816, 7.337, 23.722], [6.026, 9.081, 21.755], [2.188, 3.834, 22.24], [2.189, 0.334, 22.241], [2.575, 3.004, 15.04], [6.469, 7.516, 11.991], [8.601, 2.347, 14.253], [7.077, 2.013, 17.985], [0.854, 9.654, 15.582], [8.458, 7.311, 18.039], [5.566, 9.387, 15.584], [8.375, 4.21, 12.254], [2.081, 6.894, 14.163], [4.687, 6.291, 10.347], [3.816, 4.905, 14.423], [6.963, 5.355, 17.948], [2.154, 4.226, 16.91], [0.801, 4.958, 10.327], [4.296, 5.023, 12.127], [1.943, 9.17, 18.038]]}, "structure_after_r2SCAN": {"cell_angstrom": [10.5, 10.5, 29.0], "elements": "Si O O O O O O Si O Si O O Si O Si Si O O O O O O O Si O Si Si Si O Si O O Si O Si O O O Si Si O O O O O O Si Si O O O O O O Si Si O O O O O Si Si O O O O Si O Si O Si Hf O O Hf O O Hf Hf Hf O O Hf O O Hf O O O O O O Hf Hf O O Hf O O O O O O O O Hf O O Hf O O Hf Hf O O Hf O O O O O O Hf O Hf O O O Hf O O O Hf Hf Hf Hf O O O O O Hf Hf Ca Ca O O Ra Ca Ra Ca O O O O O Ca Ca O", "tags": "1110101010101110100110010101011000111110100101100001110011010011010000012111122211122211212122121112111211122212212212112221211112122121212122221111111111111111", "positions_angstrom": [[9.955, 1.737, 15.502], [1.23, 4.236, 14.597], [9.171, 5.419, 10.526], [4.388, 4.452, 6.111], [1.409, 8.667, 9.595], [7.135, 4.186, 6.044], [2.929, 10.078, 11.184], [8.097, 5.47, 6.42], [4.818, 1.415, 11.82], [2.338, 1.19, 5.855], [6.415, 1.448, 9.82], [5.652, 2.505, 7.488], [5.666, 6.302, 9.1], [7.115, 6.745, 9.737], [0.763, 2.003, 11.068], [0.326, 8.301, 8.48], [9.592, 8.106, 14.113], [5.387, 7.601, 8.089], [7.51, 8.94, 7.022], [0.95, 1.457, 15.018], [9.85, 6.096, 15.73], [2.685, 3.723, 7.823], [7.8, 0.941, 7.613], [3.412, 1.136, 11.09], [9.202, 10.196, 5.467], [6.26, 2.07, 11.313], [0.176, 9.542, 5.798], [3.929, 6.152, 14.592], [9.549, 5.746, 5.719], [1.492, 5.376, 13.478], [1.061, 2.739, 9.565], [5.148, 8.707, 5.827], [6.307, 1.23, 8.26], [0.181, 9.492, 7.412], [1.38, 9.602, 10.929], [9.514, 0.482, 16.441], [9.426, 7.757, 9.158], [9.493, -0.008, 13.063], [8.623, 6.308, 9.332], [5.132, 10.328, 6.083], [10.273, 3.018, 11.706], [1.743, 5.409, 5.883], [5.978, 4.854, 8.325], [4.048, 6.748, 16.11], [0.517, 6.892, 7.69], [8.44, 8.408, 11.741], [8.128, 0.805, 13.457], [0.481, 6.482, 6.116], [0.49, 7.967, 5.33], [2.345, 2.781, 5.398], [3.814, 0.568, 5.538], [6.99, -0.078, 14.056], [0.506, 0.453, 10.638], [2.233, 1.981, 11.846], [2.765, 4.144, 6.253], [6.256, 7.944, 6.758], [6.243, 3.652, 11.486], [10.218, 8.782, 17.959], [8.501, 5.274, 7.995], [7.575, 1.612, 12.13], [6.557, 0.323, 5.42], [7.849, 10.387, 6.351], [9.377, 6.474, 14.201], [0.671, 8.796, 12.129], [1.267, 0.123, 5.226], [3.426, 1.725, 9.556], [5.297, 0.058, 7.709], [2.272, 2.344, 8.569], [1.971, 1.234, 7.439], [5.749, 4.013, 6.934], [7.004, 6.656, 6.14], [9.583, 8.923, 12.666], [10.452, 1.644, 23.369], [4.947, 8.214, 18.432], [7.67, 3.407, 20.076], [0.992, 5.458, 19.714], [10.368, -0.205, 19.927], [4.054, 3.393, 23.796], [2.611, 6.892, 22.274], [5.202, 5.141, 23.362], [3.578, 3.248, 18.52], [7.593, 8.935, 18.012], [3.851, -0.291, 16.313], [10.45, 5.143, 23.378], [6.452, 5.142, 21.777], [6.494, -0.109, 23.744], [1.089, 1.444, 19.757], [2.104, 3.453, 20.008], [9.302, 6.894, 23.805], [4.817, 1.778, 18.044], [9.305, -0.1, 23.804], [2.388, -0.192, 20.161], [9.303, 3.392, 23.8], [5.2, 8.639, 23.368], [0.979, 8.638, 19.587], [1.201, 8.637, 21.793], [9.922, 1.959, 18.884], [8.593, 3.29, 18.145], [10.137, 4.67, 18.418], [1.245, 3.395, 23.742], [7.206, 6.856, 20.022], [9.802, 3.142, 16.388], [1.586, 6.086, 17.778], [3.729, 8.64, 21.98], [10.292, 6.962, 19.949], [7.958, 5.979, 13.659], [3.477, 6.928, 18.023], [8.981, 1.645, 21.98], [1.245, -0.107, 23.742], [7.867, 6.894, 22.271], [2.178, 4.963, 12.095], [4.053, 6.891, 23.795], [10.452, 8.643, 23.38], [6.264, 4.996, 19.634], [8.98, 8.646, 21.993], [3.726, 5.142, 21.979], [9.007, -0.059, 18.356], [1.208, 1.642, 21.787], [5.153, -0.098, 19.718], [7.671, -0.048, 20.131], [1.2, 5.146, 21.791], [3.732, 1.64, 21.986], [6.494, 3.398, 23.743], [6.223, 1.618, 19.616], [4.054, -0.11, 23.799], [6.439, 8.776, 19.634], [2.323, 1.457, 18.208], [5.092, 3.299, 20.02], [4.451, 5.249, 18.637], [7.868, -0.105, 22.276], [2.47, 6.882, 20.076], [8.979, 5.145, 21.99], [6.493, 6.888, 23.738], [0.715, 4.688, 16.522], [7.865, 3.395, 22.271], [3.686, -0.096, 18.226], [5.2, 1.642, 23.375], [10.471, 5.866, 13.109], [6.454, 1.648, 21.792], [4.944, 6.878, 13.562], [1.244, 6.894, 23.752], [6.454, 8.638, 21.786], [2.616, 3.391, 22.27], [2.617, -0.109, 22.272], [2.851, 2.639, 14.965], [6.67, 7.253, 12.069], [8.788, 2.027, 14.354], [7.501, 1.59, 18.03], [1.238, 9.258, 15.622], [8.879, 6.885, 18.105], [6.01, 8.803, 15.679], [8.437, 4.036, 12.381], [2.329, 6.582, 14.224], [4.703, 6.231, 10.344], [4.031, 4.557, 14.343], [7.361, 4.915, 17.975], [2.497, 3.777, 16.91], [0.731, 4.906, 10.494], [4.412, 4.856, 12.051], [2.383, 8.727, 18.083]]}, "run_times": ["melt and quench of 2 cells with the learned potential PET-MAD, 64 runs (160 atoms): 3,443 to 6,582 s each on 4 vCPUs (AMD EPYC, Intel Xeon).", "r²SCAN relaxation, 127 runs (160 atoms): 231 to 2,718 s each on 16 vCPUs (AMD EPYC, Intel Xeon).", "HSE06 single point, 4 runs (160 atoms): 812 to 946 s each on 16 vCPUs (Intel Xeon)."]}